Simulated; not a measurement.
{"formula": "Sc3Ge2S", "space_group": "Immm", "property": "electric field gradients and quadrupole couplings", "method": {"name": "r²SCAN", "program": "dft", "known_error": "In our tests on 74 crystals, 83 quadrupole couplings of various elements lay typically 10% from the measured ones, and within 25% four times in five, though small ones can be far off."}, "notes": ["The gradients are for atoms at rest. Vzz is the tensor's principal value of largest size. A coupling is the size of eQVzz/h, for the isotope's tabulated quadrupole moment Q (Stone, IAEA, INDC(NDS)-0833, 2021). A site's number counts its element's sites in the structure's order."], "caution": "Some of these results are doubtful; see the notes after them.", "structure": {"cell": {"a": 3.659, "b": 5.446, "c": 11.955}, "sites": [["Sc", "2a", 0, 0, 0], ["Sc", "4i", 0, 0, 0.3397], ["Ge", "4j", 0.5, 0, 0.1677], ["S", "2d", 0.5, 0, 0.5]], "relaxed_in": "r²SCAN", "starting_structure": "a calculated one from the Alexandria database"}, "values": {"sites": {"Sc1": {"Vzz_1e21_V_per_m2": 3.19, "asymmetry": 0.01, "Vzz_axis": "along b (towards a neighbouring S)", "isotope": "45Sc", "quadrupole_coupling_size_MHz": 17.0, "highest_NQR_line_MHz": 3.63}, "Sc2": {"Vzz_1e21_V_per_m2": -1.33, "asymmetry": 0.36, "Vzz_axis": "along b (towards a neighbouring Ge)", "isotope": "45Sc", "quadrupole_coupling_size_MHz": 7.07, "highest_NQR_line_MHz": 1.49}, "Ge": {"Vzz_1e21_V_per_m2": 8.33, "asymmetry": 0.44, "isotope": "73Ge", "quadrupole_coupling_size_MHz": 39.5, "highest_NQR_line_MHz": 6.47}, "S": {"Vzz_1e21_V_per_m2": -0.5, "asymmetry": 0.69, "isotope": "33S", "quadrupole_coupling_size_MHz": 0.836, "highest_NQR_line_MHz": 0.45}}}, "ground_state": {"method": "r²SCAN", "program": "dft", "energy_above_hull_meV_per_atom": 81, "magnetic_order": "none"}, "notes_on_the_results": {"notes": ["At Ge and S, a coarser mesh of k-points may change the gradient by up to a quarter, or by 0.04 × 10²¹ V/m² where it is small."]}, "run_times": {"this_property": ["r²SCAN single point with electric field gradients, 2 runs (6 atoms): 9 s (1,728 k-points) and 17 s (3,645 k-points) on 16 vCPUs (AMD EPYC)."]}}